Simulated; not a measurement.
{"formula": "HfTa4Fe5", "space_group": "P4/mmm", "property": "optical response and colour of a metal", "method": {"name": "r²SCAN", "program": "dft", "known_error": "In our tests on 21 metals, its reflectance near 633 nm missed the measured one by 4 percentage points in the median, but by 19 to 28 in copper, TiN and AuAl₂, and in an earlier test by 38 in VN."}, "notes": ["The spectrum is that of independent particles, without local fields or spin–orbit coupling. The free electrons' damping isn't calculated, but taken as 0.1 eV. The transitions between bands are smeared by 0.1 eV, and their lifetimes, which would smooth peaks and dips, are left out.", "A reflectance is a flat surface's at normal incidence, and the colour is that of its mirror reflection in daylight. They and ε are means over polarisations. The film is free-standing and has that mean ε, and the sunlight is AM1.5G. The sphere is far smaller than the wavelength, and a value for a range is a mean over photon energy.", "These are the figures of the magnetic order that is given, and can change much with that order. The plasma energy and colour can be far off if the moments are false.", "The lowest plasmon is taken as the first energy at which ε₁ rises through zero with an ε₂ under 2, or under 5 if that zero is sharp. The strongest peak of energy loss can lie far higher. Over 8 eV ε₁ often grazes zero, so the plasmon can be many eV wide, and another zero could have counted. Its energy hasn't been tested against measurement.", "The remaining notes are on the crystal's structure and ground state.", "r²SCAN puts the magnetic metals Cr, Fe and Co too low in energy beside many of their compounds, so one that has been made can seem unstable, most of all where that element is among its competing phases.", "r²SCAN can give a metal moments that are too large, or that the real one lacks, and can choose the wrong order."], "structure": {"cell": {"a": 3.075, "c": 15.426}, "sites": [["Hf", "1a", 0, 0, 0], ["Ta", "2g", 0, 0, 0.2025], ["Ta", "2g", 0, 0, 0.4011], ["Fe", "1d", 0.5, 0.5, 0.5], ["Fe", "2h", 0.5, 0.5, 0.1086], ["Fe", "2h", 0.5, 0.5, 0.3031]], "relaxed_in": "r²SCAN", "starting_structure": "a calculated one from the Alexandria database"}, "values": {"unscreened_plasma_energy_of_free_electrons_eV": 4.56, "least_unscreened_plasma_energy_over_polarisations_eV": 4.3, "polarisation_of_plasmon_and_onset": "none, as they are those of the mean ε", "lowest_plasmon_eV": 20.67, "interband_onset_eV": null, "reflectance_percent": {"450 nm": 53, "550 nm": 53, "633 nm": 53, "650 nm": 53}, "permittivity_at_633_nm": {"ε1": 8.6, "ε2": 25}, "interband_ε2": {"0.5 eV": 38, "0.75 eV": 20, "1 eV": 21, "1.25 eV": 24, "1.5 eV": 25, "2 eV": 25, "3 eV": 20, "5 eV": 14}, "colour_CIELAB": {"L*": 78, "a*": 0, "b*": 0, "C*": 0}, "sunlight_absorbed_by_an_opaque_piece_percent": 44, "daylight_through_a_10_nm_film_percent": 18, "width_of_hyperbolic_range_eV": 0.0, "absorption_of_a_small_sphere_in_water_um2_per_um3": {"400 to 700 nm": 10, "700 to 1350 nm": 5.0}, "mean_interband_ε2_from_800_to_2500_nm": 24}, "ground_state": {"method": "r²SCAN", "program": "dft", "energy_above_hull_meV_per_atom": 71, "magnetic_order": "ferromagnetic"}, "notes_on_the_results": {"notes": ["The free electrons' plasma energy is 4.56 eV (4.7 across c and 4.3 along c). The mean ε₁ first rises through zero at 0.99 eV, but with an ε₂ of 23 that is too damped to count as a plasmon. The lowest zero that is sharp, or has little loss, is the plasmon at 20.67 eV.", "Up to 8 eV, the mean ε₂ of the transitions between bands has a local peak of 26 at 1.4 eV. It is already over 1 at 0.3 eV, the lowest energy that is looked at, so no onset is given. A clear window, in which it stays under 1 just above the plasmon, is looked for only where the plasmon lies under 5 eV.", "The absorption of a small sphere of it in water has no strong, clear peak between 0.5 and 5 eV, but rises to 38 μm² per μm³ by 5 eV. The sphere's plasmon needs ε₁ near −3.5 and a small ε₂.", "From 3.67 eV to 3.88 eV, ε₁ is negative for one polarisation and positive for another, and that is the widest of several such stretches. But to count as hyperbolic it has to be larger in size than ε₂ in both, and no such range is 0.05 eV wide. Within that stretch it comes nearest at 3.84 eV, where ε is −0.41 + 15i across c and 0.38 + 16i along c."]}, "run_times": {"this_property": ["r²SCAN single point with independent-particle optics (10 atoms, 576 k-points, 288-point k-mesh for the optics, 181 bands, k·p interpolation between the k-points, spin-polarised): 5.2 min on 4 vCPUs (AMD EPYC)."]}}